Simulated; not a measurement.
{"material": "amorphous Ge₀.₇Zr₀.₃O₂ on monolayer WS₂", "family": "amorphous insulators on monolayer channels", "design": {"channel": "WS2", "host": "Ge", "guest": "Zr", "share": 0.3, "nitrogen": 0}, "what": "one cell of amorphous Ge₀.₇Zr₀.₃O₂", "formula": "Zr11Ge26O74", "method": "Quenched from the melt with the learned potential PET-MAD, which also gave the vibrations, and relaxed with its cell in r²SCAN (our DFT code). The gap with vibrations is from one snapshot, so its difference from the gap at rest is noisy. A gap is at Γ. It passes over one filled level for every 20 anions, and up to as many empty ones that are spread over fewer than ten atoms. The optical permittivity is from r²SCAN in VASP.", "check_against_measurements": {"summary": "This method failed its check, against 20 barriers for holes by photoemission on MoS₂ and WS₂ of one or more layers. A change of insulator was 1.31 eV off (root mean square), where 0.5 was allowed and predicting no change gives 1.28. The values were 1.0 eV off, and the worst, one each of TiO₂ and ZnO, 2.5 eV. Three changes of channel on silica were 0.95 eV off, against 0.57. Six conduction edges by internal photoemission were from 0.4 eV too low to 1.4 eV too high. These figures are from before hydrogen was tethered to the anions in the melt. The channel's gap, which the barrier for electrons subtracts, is unchecked, as are the density, the permittivity and the bonds.", "properties": {}}, "caveats": ["By our own rule, a cell is partly crystallised if its cations' strongest Bragg peak is over half a perfect crystal's. Glassy ones have 0.15 to 0.4 of it, and some lie between.", "The hybrid's gaps of these glasses can miss those of real films by about 2 eV either way. Silica's is 9.9 eV against a measured 8.9 (Afanas'ev and Stesmans, 2000)."], "quench_ps": 14.7, "partly_crystallised": false, "density_g_cm3": 3.819, "optical_permittivity_zz": 2.963, "gap_ev": {"r2scan": 3.793, "hse06": 4.924, "dielectric_dependent_pbe0": 6.57, "dielectric_dependent_pbe0_with_vibrations": 6.357}, "cations": {"Ge": {"anions_around": 4.154, "median_bond_angstrom": 1.755}, "Zr": {"anions_around": 5.909, "median_bond_angstrom": 2.08}}, "largest_force_left_ev_angstrom": 0.063, "structure_from_learned_potential": {"lattice_angstrom": [[12.113, 0.0, 0.0], [0.0, 12.113, 0.0], [0.0, 0.0, 12.113]], "sites_fractional": [["Ge", 0.051, 0.7984, 0.6925], ["O", 0.8963, 0.1099, 0.2043], ["O", 0.6644, 0.3167, 0.5475], ["Zr", 0.9893, 0.4712, 0.1343], ["Zr", 0.3321, 0.8188, 0.6075], ["Zr", 0.1416, 0.2941, 0.6416], ["Zr", 0.3935, 0.0817, 0.678], ["O", 0.5253, 0.0743, 0.3328], ["O", 0.1019, 0.4891, 0.973], ["O", 0.2937, 0.0434, 0.0264], ["O", 0.0895, 0.9754, 0.0822], ["O", 0.6655, 0.5094, 0.993], ["Ge", 0.8626, 0.6874, 0.8089], ["O", 0.6902, 0.2642, 0.7819], ["Ge", 0.1369, 0.0376, 0.6989], ["O", 0.5534, 0.7115, 0.9085], ["O", 0.8363, 0.4679, 0.4652], ["O", 0.9021, 0.3377, 0.1608], ["O", 0.5922, 0.8661, 0.2768], ["O", 0.5687, 0.312, 0.9378], ["Zr", 0.1366, 0.1318, 0.9787], ["O", 0.0723, 0.2825, 0.3462], ["O", 0.428, 0.208, 0.7902], ["O", 0.2005, 0.2837, 0.955], ["O", 0.0295, 0.7065, 0.5829], ["O", 0.3724, 0.3911, 0.0545], ["Ge", 0.9361, 0.1724, 0.5412], ["O", 0.0895, 0.4947, 0.5122], ["Ge", 0.6362, 0.1217, 0.0462], ["O", 0.5434, 0.5443, 0.7601], ["Zr", 0.2297, 0.0061, 0.1902], ["O", 0.7515, 0.0281, 0.3648], ["O", 0.5586, 0.3677, 0.1748], ["O", 0.7493, 0.2223, 0.0372], ["Ge", 0.699, 0.4413, 0.4797], ["Ge", 0.8665, 0.1148, 0.3448], ["O", 0.6394, 0.4668, 0.3504], ["Ge", 0.0086, 0.4566, 0.8602], ["Ge", 0.6734, 0.5612, 0.699], ["O", 0.9794, 0.1764, 0.0], ["O", 0.6163, 0.0838, 0.9092], ["O", 0.995, 0.3077, 0.5591], ["O", 0.0543, 0.9307, 0.6408], ["Ge", 0.4629, 0.6537, 0.8077], ["O", 0.9361, 0.805, 0.7787], ["O", 0.9634, 0.066, 0.4423], ["Ge", 0.3494, 0.2752, 0.4455], ["Ge", 0.5144, 0.4138, 0.3046], ["O", 0.5828, 0.1266, 0.676], ["O", 0.0878, 0.3863, 0.7662], ["O", 0.4926, 0.9154, 0.0358], ["Ge", 0.1739, 0.2731, 0.251], ["Ge", 0.8304, 0.7182, 0.0756], ["O", 0.3388, 0.7138, 0.2276], ["Ge", 0.2366, 0.7665, 0.3231], ["O", 0.4762, 0.3403, 0.4219], ["O", 0.887, 0.5915, 0.1003], ["Ge", 0.226, 0.4077, 0.027], ["O", 0.3817, 0.1463, 0.505], ["O", 0.0053, 0.5061, 0.285], ["O", 0.8202, 0.1455, 0.6264], ["O", 0.2573, 0.6749, 0.5707], ["Zr", 0.4835, 0.8224, 0.1659], ["Ge", 0.6955, 0.2124, 0.6391], ["O", 0.8991, 0.3963, 0.9335], ["O", 0.969, 0.5869, 0.8116], ["O", 0.3404, 0.6057, 0.8635], ["O", 0.3057, 0.8219, 0.9677], ["O", 0.4401, 0.7537, 0.7086], ["Ge", 0.6382, 0.0044, 0.2813], ["Ge", 0.4896, 0.3098, 0.0618], ["O", 0.5046, 0.1689, 0.0912], ["O", 0.0483, 0.1429, 0.6411], ["O", 0.3069, 0.2793, 0.3054], ["O", 0.2391, 0.1604, 0.6897], ["O", 0.1551, 0.3875, 0.1564], ["Ge", 0.8847, 0.2094, 0.0999], ["O", 0.2601, 0.9601, 0.6617], ["Ge", 0.5644, 0.1916, 0.824], ["Ge", 0.3683, 0.581, 0.1638], ["O", 0.6865, 0.722, 0.1106], ["Ge", 0.6113, 0.6378, 0.0166], ["O", 0.4912, 0.6439, 0.1096], ["Ge", 0.1331, 0.6302, 0.5142], ["O", 0.4093, 0.9861, 0.8185], ["O", 0.1682, 0.1634, 0.1576], ["O", 0.3083, 0.84, 0.4248], ["O", 0.3739, 0.9271, 0.2306], ["Zr", 0.3927, 0.0028, 0.4024], ["O", 0.2614, 0.5616, 0.0701], ["O", 0.9079, 0.8254, 0.1358], ["Zr", 0.9791, 0.4088, 0.4163], ["O", 0.7564, 0.4673, 0.7703], ["O", 0.4375, 0.9462, 0.557], ["O", 0.7523, 0.681, 0.7162], ["O", 0.4013, 0.5031, 0.2783], ["O", 0.2485, 0.0569, 0.3421], ["O", 0.8565, 0.2429, 0.4147], ["O", 0.1478, 0.6679, 0.3718], ["Ge", 0.3782, 0.9497, 0.9512], ["O", 0.09, 0.7329, 0.0291], ["O", 0.1676, 0.7609, 0.7737], ["Ge", 0.0512, 0.8409, 0.1119], ["O", 0.6812, 0.0278, 0.1429], ["O", 0.6433, 0.5467, 0.561], ["O", 0.1498, 0.849, 0.2335], ["Zr", 0.2148, 0.7, 0.9193], ["O", 0.2603, 0.3384, 0.5369], ["O", 0.799, 0.718, 0.9342], ["Zr", 0.7322, 0.385, 0.9066], ["O", 0.124, 0.0458, 0.8428]]}, "structure_after_r2scan": {"lattice_angstrom": [[12.012, 0.051, -0.054], [0.051, 12.226, -0.031], [-0.054, -0.031, 12.068]], "sites_fractional": [["Ge", 0.0437, 0.801, 0.6929], ["O", 0.9003, 0.1115, 0.2033], ["O", 0.6651, 0.315, 0.5498], ["Zr", 0.9872, 0.4713, 0.1331], ["Zr", 0.3378, 0.821, 0.604], ["Zr", 0.1457, 0.2913, 0.6475], ["Zr", 0.3959, 0.0802, 0.6779], ["O", 0.5284, 0.0738, 0.3328], ["O", 0.1004, 0.4908, 0.973], ["O", 0.2941, 0.0422, 0.0254], ["O", 0.0877, 0.978, 0.0819], ["O", 0.6642, 0.5085, 0.9954], ["Ge", 0.8565, 0.6871, 0.8081], ["O", 0.694, 0.2628, 0.7828], ["Ge", 0.1373, 0.0358, 0.6991], ["O", 0.5489, 0.7083, 0.9094], ["O", 0.8388, 0.4642, 0.4707], ["O", 0.901, 0.3387, 0.1619], ["O", 0.5942, 0.8664, 0.2773], ["O", 0.5692, 0.3115, 0.9375], ["Zr", 0.1372, 0.1346, 0.9765], ["O", 0.0721, 0.2838, 0.3438], ["O", 0.4303, 0.2055, 0.7905], ["O", 0.1984, 0.2856, 0.9526], ["O", 0.0255, 0.7108, 0.5809], ["O", 0.3716, 0.3891, 0.0522], ["Ge", 0.9399, 0.1745, 0.5386], ["O", 0.0919, 0.5012, 0.5106], ["Ge", 0.6376, 0.1201, 0.0462], ["O", 0.538, 0.5402, 0.7602], ["Zr", 0.2304, 0.0071, 0.1886], ["O", 0.7575, 0.0241, 0.3631], ["O", 0.5582, 0.3616, 0.1764], ["O", 0.7484, 0.2219, 0.0393], ["Ge", 0.7004, 0.4368, 0.4807], ["Ge", 0.8696, 0.1135, 0.3438], ["O", 0.6422, 0.4609, 0.3497], ["Ge", 0.005, 0.459, 0.8604], ["Ge", 0.6684, 0.557, 0.6991], ["O", 0.9795, 0.1798, 0.9987], ["O", 0.6201, 0.0827, 0.9081], ["O", 0.0021, 0.3071, 0.5574], ["O", 0.0482, 0.9329, 0.6448], ["Ge", 0.4589, 0.651, 0.8073], ["O", 0.9257, 0.805, 0.7753], ["O", 0.9701, 0.0675, 0.4409], ["Ge", 0.3504, 0.2737, 0.4459], ["Ge", 0.5145, 0.4111, 0.3051], ["O", 0.5868, 0.1257, 0.6751], ["O", 0.0827, 0.3879, 0.7659], ["O", 0.4947, 0.9138, 0.0358], ["Ge", 0.1741, 0.2737, 0.2488], ["Ge", 0.829, 0.7207, 0.0768], ["O", 0.3393, 0.7147, 0.2291], ["Ge", 0.2361, 0.7692, 0.3223], ["O", 0.4757, 0.3419, 0.4243], ["O", 0.888, 0.5961, 0.1039], ["Ge", 0.225, 0.4089, 0.0255], ["O", 0.384, 0.1457, 0.5045], ["O", 0.0056, 0.5062, 0.2845], ["O", 0.8263, 0.147, 0.627], ["O", 0.2552, 0.6812, 0.5726], ["Zr", 0.4861, 0.8208, 0.1652], ["Ge", 0.6994, 0.2111, 0.6397], ["O", 0.8985, 0.4007, 0.9387], ["O", 0.9656, 0.5886, 0.812], ["O", 0.335, 0.6052, 0.8613], ["O", 0.3065, 0.8216, 0.9671], ["O", 0.4409, 0.7515, 0.7088], ["Ge", 0.6414, 0.0026, 0.2807], ["Ge", 0.4893, 0.3075, 0.0607], ["O", 0.5036, 0.1671, 0.0876], ["O", 0.0524, 0.1432, 0.6399], ["O", 0.3083, 0.2786, 0.3048], ["O", 0.2422, 0.1578, 0.695], ["O", 0.1546, 0.3872, 0.1549], ["Ge", 0.8856, 0.2111, 0.1008], ["O", 0.2593, 0.9586, 0.6568], ["Ge", 0.5685, 0.19, 0.8235], ["Ge", 0.3681, 0.5826, 0.1657], ["O", 0.6842, 0.7227, 0.1117], ["Ge", 0.6101, 0.6367, 0.0174], ["O", 0.4913, 0.6428, 0.1119], ["Ge", 0.1315, 0.6362, 0.5136], ["O", 0.4092, 0.9833, 0.8172], ["O", 0.1704, 0.1643, 0.1551], ["O", 0.3104, 0.8423, 0.4231], ["O", 0.3751, 0.9263, 0.229], ["Zr", 0.3954, 0.003, 0.4004], ["O", 0.261, 0.561, 0.0713], ["O", 0.9048, 0.8301, 0.1346], ["Zr", 0.9843, 0.4122, 0.4174], ["O", 0.7545, 0.4656, 0.7714], ["O", 0.442, 0.9473, 0.5563], ["O", 0.7434, 0.6777, 0.7172], ["O", 0.403, 0.5038, 0.279], ["O", 0.2507, 0.0593, 0.3406], ["O", 0.8554, 0.2396, 0.4151], ["O", 0.1464, 0.6726, 0.3708], ["Ge", 0.379, 0.9481, 0.9504], ["O", 0.0884, 0.7362, 0.0318], ["O", 0.1582, 0.7623, 0.7781], ["Ge", 0.0491, 0.8455, 0.1124], ["O", 0.6832, 0.0265, 0.1425], ["O", 0.6398, 0.5408, 0.5602], ["O", 0.1493, 0.8526, 0.2336], ["Zr", 0.2117, 0.7021, 0.9203], ["O", 0.259, 0.3349, 0.5375], ["O", 0.7951, 0.716, 0.9352], ["Zr", 0.7309, 0.385, 0.9084], ["O", 0.1248, 0.0444, 0.8429]]}, "run_times": ["r²SCAN and HSE06 on the channel in our DFT code, 2 runs (3 to 12 atoms): 22 to 28 s each on 16 vCPUs (AMD EPYC, Intel Xeon).", "melt, quench and vibrations of the glass with PET-MAD, 6 runs (111 atoms): 2,036 to 2,471 s each on 4 vCPUs (AMD EPYC).", "r²SCAN relaxation of the glass in our DFT code, 6 runs (111 atoms): 193 to 718 s each on 16 vCPUs (AMD EPYC, Intel Xeon).", "levels of the glass in our DFT code, once with HSE06 and twice with dielectric-dependent PBE0, 6 runs (111 atoms): 294 to 1,999 s each on 16 vCPUs (AMD EPYC, Intel Xeon).", "melt and quench of the film with PET-MAD, 16 runs (132 atoms): 1,070 to 3,386 s each on 4 vCPUs (AMD EPYC, Intel Xeon).", "relaxation of the sheet on the film with PET-MAD and D3, 16 runs (168 atoms): 428 to 633 s each on 4 vCPUs (AMD EPYC).", "r²SCAN+rVV10 relaxation of the stack in our DFT code, 16 runs (168 atoms): 68 to 297 s each on 16 vCPUs (AMD EPYC, Intel Xeon)."]}